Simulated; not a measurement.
{"capacitor": "A film of polar (Pca2₁) Hf₀.₅Zr₀.₅O₂ (001), 8 cation planes thick, at the polar bulk's lattice, between Mo(110) electrodes, with 1/2 N added for each outermost cation at the top face", "model": "It's a periodic stack at 0 K, which starts as one domain with abrupt, coherent interfaces, though the search may move their outermost anions. One slab of the electrode joins the film's top to the next image's bottom, which shorts the capacitor. The cell's area is 79.2 Å², each plane has 6 of the film's cations, and the electrodes are strained onto it. The alloy is one ordered arrangement, with the same composition in every layer, so its gap can differ from a random alloy's. Unless a change is named, the film starts stoichiometric, with each face ending in half of a plane of O, one for each outermost cation. Polarisation is counted from the cubic fluorite's, with every O kept between its two planes of cations.", "method": "Plane-wave PAW DFT in VASP 6.6.1 at 520 eV, with 2 irreducible k-points, Gaussian smearing of 0.15 eV and no spin. For each face the learned potential PET-MAD proposed structures, from a basin-hopping search of the registry and the outermost atoms' places, at one orientation of the electrode. Where it found several low ones, they were ranked by three DFT steps each, in a film of 6 cation planes whose middle was held as in the bulk. The whole stack's atoms and its third cell vector were then relaxed in r²SCAN+rVV10, with PET-MAD proposing the steps. Every other method is a single point on that structure. A barrier is the distance from the Fermi level to the film's band edge, extrapolated to its outermost cations along the straight line of the electrostatic potential at its middle's atoms, whose slope is the field. In a polar (001) fluorite that line is fitted with a tail from each face, which falls to 31% a plane, so its field is the one that the middle would have without the faces' distortions. r²SCAN+rVV10's edges are those of a crystal that repeats the film's middle, on a Γ-centred mesh and without spin–orbit coupling. Each other method's edges are those, moved by its difference from r²SCAN+rVV10 in the bulk. r²SCAN+rVV10, PBEsol, LDA and RPBE, whose gaps are too small, are each self-consistent in the whole stack, as is TASK, whose gap is wider. The values with HSE06's edges keep r²SCAN+rVV10's potential and Fermi level in the stack. The polarisation is the Berry phase of the crystal that repeats the middle, and the displacement field adds the electrons' response to the film's field, by PBEsol's optical permittivity. A layer's offset is null where it lacks a fifth or more of the bulk's anions. A contact is a pair within 1.2 times the sum of its covalent radii, and isn't a bond where anions lie between two metals.", "known_errors": "These ideal interfaces miss our marks against measured ones, which are rough, oxidised and full of defects. Our 52 barriers with HSE06's edges are a mean of 0.6 eV (28%) off, counting three that we couldn't calculate as wholly wrong, and their changes between electrodes 0.47 eV (94%), with 71% of signs right. In GaN the Fermi level always came out too near the valence band, by up to 1.2 eV. In our own tests, HSE06 in the whole stack differed from its edges alone by a mean of 0.15 eV, and by up to 0.7 (25%). An electrode twice as thick moved two stacks' barriers by up to 0.07 eV (3%), and Quantum ESPRESSO matched VASP's PBEsol barriers to a mean of 0.01 eV (under 1%). The barriers' changes on switching also miss our mark. Eight are a mean of 0.7 eV (130%) from measured ones, which is worse than guessing no change. SrRuO₃'s screening length on BaTiO₃ is 2.1 and 3.4 times two measured ones. An electrode twice as thick moved two stacks' changes by 0.05 eV (14 and 10%). The four built-in voltages that we checked against measurements were a mean of 1.3 V (about 190%) off, and two had the wrong sign. These energies have no measured values to be checked against. Faces of nearly the same energy can have very different barriers, and the search can miss a lower one. Between HfO₂, Hf₀.₅Zr₀.₅O₂ and ZrO₂ on one electrode, beyond the usual shift between those films, 30% of the barriers differed by over 0.25 eV (14% of their mean), and the worst by 2.5 eV, which can reverse the change on switching. So such a difference may come from the face that was found, and not from the film or electrode.", "numerical_checks": {"polarised_upwards": "The relaxation took 5 DFT points, and left a largest force of 0.055 eV/Å. With the faces' tails fitted, r²SCAN+rVV10's voltage across the film, as the top's barrier less the bottom's, is 0.13 V, where a plain line gives -0.06. A single point with spin ended with no moment over 0.05 µB. A finer k-mesh moves PBEsol's barriers by up to 0.024 eV (0.6% of its gap), and the voltage across the film from 0.148 to 0.141 V (by 5%).", "polarised_downwards": "The relaxation took 7 DFT points, and left a largest force of 0.022 eV/Å. With the faces' tails fitted, r²SCAN+rVV10's voltage across the film, as the top's barrier less the bottom's, is -0.15 V, where a plain line gives -0.01. A single point with spin ended with no moment over 0.05 µB. A finer k-mesh moves PBEsol's barriers by up to 0.020 eV (0.5% of its gap), and the voltage across the film from -0.159 to -0.181 V (by 14%)."}, "the_film's_bulk": {"lattice": "stress-free", "atoms_in_its_cell": 12, "that_cell's_r²SCAN+rVV10_edges_A": [5.245, 5.035, 5.057], "angles_deg": [90.0, 90.0, 90.0], "gaps_eV": {"r²SCAN+rVV10": 4.59, "PBEsol": 4.03, "LDA": 3.97, "RPBE": 4.14, "TASK": 5.33, "HSE06": 5.75}, "the_polar_phase's_r²SCAN+rVV10_polarisation_across_the_film_uC_per_cm2": 54.7, "its_PBEsol_optical_permittivity": 5.22}, "the_electrodes": {"crystal": "bcc Mo", "face": "Mo(110)", "r²SCAN+rVV10_bulk_a_b_c_A": [3.14, 3.14, 3.14], "principal_strains_to_fit_the_film_percent": [2.6, 0.7], "atomic_planes": 5, "atoms_in_its_first_plane": {"Mo": 11}}, "on_switching": {"about": "Each polarity has its own lowest interfaces, so these include any change in their bonding or registry, which a real electrode may not follow. The effective screening length is ε₀ times the barrier's change over the displacement field's, and is negative where that bonding outweighs the imperfect screening.", "the_bottom_electrode": {"electron_barrier_with_the_polarisation_pointing_away_less_towards_it_eV": {"r²SCAN+rVV10": -0.02, "PBEsol": -0.04, "LDA": -0.03, "RPBE": -0.04, "TASK": -0.02, "the_methods_agree_in_sign": "too close to tell", "PBEsol_on_a_finer_k-mesh": -0.03}, "r²SCAN+rVV10_effective_screening_length_A": -0.001}, "the_top_electrode": {"electron_barrier_with_the_polarisation_pointing_away_less_towards_it_eV": {"r²SCAN+rVV10": -0.27, "PBEsol": -0.27, "LDA": -0.27, "RPBE": -0.26, "TASK": -0.26, "the_methods_agree_in_sign": "yes", "PBEsol_on_a_finer_k-mesh": -0.29}, "r²SCAN+rVV10_effective_screening_length_A": -0.021}, "built-in_voltage_as_the_top's_electron_barrier_less_the_bottom's_interpolated_to_no_displacement_field_V": {"r²SCAN+rVV10": -0.01, "PBEsol": -0.01, "LDA": 0.0, "RPBE": -0.01, "TASK": 0.0, "the_methods_agree_in_sign": "too close to tell"}, "mean_of_the_two_electron_barriers_upwards_less_downwards_eV": {"r²SCAN+rVV10": 0.12, "PBEsol": 0.11, "LDA": 0.12, "RPBE": 0.11, "TASK": 0.12, "the_methods_agree_in_sign": "yes"}, "energy_polarised_upwards_less_downwards_J_per_m2": {"r²SCAN+rVV10": -0.2, "PBEsol": -0.17, "LDA": -0.19, "RPBE": -0.16, "the_methods_agree_in_sign": "yes", "PBEsol_on_a_finer_k-mesh": -0.17}, "r²SCAN+rVV10_voltage_on_the_top_electrode_that_would_make_both_equally_stable_to_first_order_V": 0.18}, "what_the_change_does": {"about": "These are against the same capacitor with no change. The changed face was searched afresh, so they include any change in its reconstruction or registry, which can outweigh a small change's own effect. The N comes from N₂ at 0 K, with no zero-point energy or correction of the molecule's binding.", "without_the_change": "It stays polar, with 98% of the bulk's polarisation across its middle.", "polarised_upwards": {"outcome": "It stays polar, with 101% of the bulk's polarisation across its middle.", "shift_of_the_top's_electron_barrier_eV": {"r²SCAN+rVV10": 0.22, "PBEsol": 0.21, "LDA": 0.22, "RPBE": 0.21, "TASK": 0.22, "the_methods_agree_in_sign": "yes"}, "energy_of_the_change_eV_for_each_atom_added": {"r²SCAN+rVV10": -2.34, "PBEsol": -2.18, "LDA": -2.55, "RPBE": -1.55, "the_methods_agree_in_sign": "yes", "PBEsol_on_a_finer_k-mesh": -2.21}}, "polarised_downwards": {"outcome": "It stays polar, with 101% of the bulk's polarisation across its middle.", "shift_of_the_top's_electron_barrier_eV": {"r²SCAN+rVV10": -0.13, "PBEsol": -0.13, "LDA": -0.11, "RPBE": -0.12, "TASK": -0.12, "the_methods_agree_in_sign": "yes"}, "energy_of_the_change_eV_for_each_atom_added": {"r²SCAN+rVV10": -2.01, "PBEsol": -1.89, "LDA": -2.24, "RPBE": -1.29, "the_methods_agree_in_sign": "yes", "PBEsol_on_a_finer_k-mesh": -1.92}}}, "polarised_upwards": {"outcome": "It stays polar, with 101% of the bulk's polarisation across its middle.", "between_the_outermost_cation_planes_A": 17.59, "barriers_at_the_bottom_and_top_eV": {"HSE06's edges on r²SCAN+rVV10's line-up": {"for_electrons": [2.01, 2.13], "for_holes": [3.77, 3.64]}, "r²SCAN+rVV10": {"for_electrons": [1.58, 1.71], "for_holes": [3.04, 2.91]}, "PBEsol": {"for_electrons": [1.32, 1.47], "for_holes": [2.73, 2.58]}, "LDA": {"for_electrons": [1.28, 1.43], "for_holes": [2.72, 2.57]}, "RPBE": {"for_electrons": [1.39, 1.53], "for_holes": [2.78, 2.63]}, "TASK": {"for_electrons": [1.89, 2.03], "for_holes": [3.46, 3.33]}, "PBEsol_on_a_finer_k-mesh": {"for_electrons": [1.34, 1.49], "for_holes": [2.71, 2.57]}}, "upward_field_in_the_film_MV_per_cm": {"r²SCAN+rVV10": 0.7, "PBEsol": 0.8, "LDA": 0.8, "RPBE": 0.8, "TASK": 0.8}, "r²SCAN+rVV10_in_the_middle": {"upward_polarisation_of_its_structure_at_no_field_uC_per_cm2": 55.3, "upward_displacement_field_uC_per_cm2": 55.6, "strain_across_the_film_percent": -0.1}, "r²SCAN+rVV10_cation_planes_from_the_bottom": {"height_A": [0.0, 2.5, 5.04, 7.57, 10.1, 12.62, 15.14, 17.59], "cations'_offset_above_their_layer's_anions_A": [null, 0.28, 0.29, 0.29, 0.3, 0.3, 0.31, null], "that_offset_in_the_bulk_A": [0.29, 0.29, 0.29, 0.29, 0.29, 0.29, 0.29, 0.29], "states_at_the_Fermi_level_per_eV_and_cation": [0.083, 0.0044, 0.00024, 2e-05, 3.5e-05, 0.00046, 0.006, 0.1], "cations'_mean_Bader_charge_e": [2.45, 2.67, 2.67, 2.67, 2.67, 2.67, 2.66, 2.46]}, "r²SCAN+rVV10_interfaces": {"bottom": {"outermost_cations_to_the_electrode's_first_plane_A": 2.79, "that_plane's_buckling_A": 0.28, "outermost_non-metals'_heights_beyond_those_cations_A": {"O": [1.14, 1.19, 1.22, 1.35, 1.35, 1.48]}, "contacts_from_the_film_to_the_electrode": [{"pair": "O–Mo", "per_nm2": 18.9, "shortest_and_mean_A": [2.07, 2.19]}, {"pair": "Hf–Mo", "per_nm2": 12.6, "shortest_and_mean_A": [2.94, 3.42]}, {"pair": "Zr–Mo", "per_nm2": 13.9, "shortest_and_mean_A": [2.94, 3.41]}], "Bader_charge_of_the_electrode's_nearer_half_e_per_nm2": 3.09, "outermost_non-metals'_mean_Bader_charges_e": {"O": -1.24}, "search": "PET-MAD relaxed 192 structures, and DFT tried 4. In J/m² over the chosen one they had 0.00, 0.04, 0.14, 0.15 in r²SCAN+rVV10, roughly, and 0.00, 0.05, 0.10, 0.11 on PET-MAD."}, "top": {"outermost_cations_to_the_electrode's_first_plane_A": 2.7, "that_plane's_buckling_A": 0.66, "outermost_non-metals'_heights_beyond_those_cations_A": {"N": [1.46, 1.5, 1.51], "O": [0.21, 0.23, 0.46, 0.59, 0.64, 1.25]}, "contacts_from_the_film_to_the_electrode": [{"pair": "N–Mo", "per_nm2": 11.4, "shortest_and_mean_A": [2.01, 2.11]}, {"pair": "O–Mo", "per_nm2": 10.1, "shortest_and_mean_A": [2.09, 2.2]}, {"pair": "Hf–Mo", "per_nm2": 13.9, "shortest_and_mean_A": [2.82, 3.34]}, {"pair": "Zr–Mo", "per_nm2": 15.1, "shortest_and_mean_A": [2.9, 3.39]}], "Bader_charge_of_the_electrode's_nearer_half_e_per_nm2": 4.19, "outermost_non-metals'_mean_Bader_charges_e": {"N": -1.44, "O": -1.27}, "search": "PET-MAD relaxed 192 structures, and DFT tried 4. In J/m² over the chosen one they had 0.29, 0.04, 0.07, 0.00 in r²SCAN+rVV10, roughly, and -0.07, -0.05, -0.05, 0.00 on PET-MAD."}}, "r²SCAN+rVV10_structure": {"formula": "O96Hf24Zr24N3Mo55", "cell_A": [[5.245, 0.0, 0.0], [0.005, 15.105, 0.0], [1.0, -7.255, 31.81]], "only_these_atoms_are_printed": "those from 0.7 Å inside the outermost cations' planes to 3.7 Å outside", "atoms_x_y_z_A": "Mo 3.41 13.15 -2.95; Mo 0.68 14.68 -2.92; Mo 2.12 6.34 -2.91; Mo 3.89 10.60 -2.85; Mo 4.92 5.04 -2.84; Mo 2.44 3.53 -2.74; Mo 0.97 11.86 -2.73; Mo 1.54 9.31 -2.73; Mo 3.00 0.80 -2.70; Mo 5.20 2.12 -2.68; Mo 4.38 7.67 -2.68; O 1.34 4.99 -1.48; O 4.14 3.72 -1.35; O 3.39 9.17 -1.35; O 0.74 13.45 -1.22; O 3.34 14.31 -1.19; O 0.65 8.33 -1.14; Hf 5.08 14.98 -0.04; Zr 2.46 7.65 -0.03; Zr 2.45 12.71 -0.03; Hf 5.09 10.00 -0.01; Zr 2.59 2.54 0.03; Hf 5.14 5.00 0.09; O 0.81 1.59 0.62; O 3.42 5.98 0.68; O 3.42 11.02 0.69; Zr 2.50 10.28 17.42; Hf 0.02 7.50 17.53; Hf 0.26 2.55 17.57; Zr 2.82 15.07 17.58; Hf 0.20 12.83 17.70; Zr 2.70 4.90 17.75; O 4.84 0.64 17.80; O 2.21 1.82 17.82; O 1.85 6.75 18.05; O 4.11 11.34 18.19; O 4.52 5.76 18.24; O 1.55 11.54 18.84; N 1.40 14.17 19.06; N 0.40 8.80 19.09; N 1.24 3.72 19.11; Mo 5.17 0.39 19.94; Mo 2.51 2.13 20.02; Mo 1.71 7.40 20.11; Mo 3.59 11.52 20.20; Mo 4.38 5.96 20.31; Mo 4.02 8.68 20.38; Mo 4.86 3.23 20.38; Mo 3.05 14.29 20.38; Mo 1.16 10.12 20.43; Mo 0.73 12.78 20.47; Mo 2.10 4.77 20.59"}}, "polarised_downwards": {"outcome": "It stays polar, with 101% of the bulk's polarisation across its middle.", "between_the_outermost_cation_planes_A": 17.66, "barriers_at_the_bottom_and_top_eV": {"HSE06's edges on r²SCAN+rVV10's line-up": {"for_electrons": [2.02, 1.87], "for_holes": [3.75, 3.9]}, "r²SCAN+rVV10": {"for_electrons": [1.6, 1.45], "for_holes": [3.01, 3.17]}, "PBEsol": {"for_electrons": [1.36, 1.2], "for_holes": [2.69, 2.84]}, "LDA": {"for_electrons": [1.31, 1.16], "for_holes": [2.68, 2.83]}, "RPBE": {"for_electrons": [1.43, 1.27], "for_holes": [2.73, 2.89]}, "TASK": {"for_electrons": [1.91, 1.77], "for_holes": [3.44, 3.58]}, "PBEsol_on_a_finer_k-mesh": {"for_electrons": [1.38, 1.2], "for_holes": [2.67, 2.85]}}, "upward_field_in_the_film_MV_per_cm": {"r²SCAN+rVV10": -0.9, "PBEsol": -0.9, "LDA": -0.8, "RPBE": -0.9, "TASK": -0.8}, "r²SCAN+rVV10_in_the_middle": {"upward_polarisation_of_its_structure_at_no_field_uC_per_cm2": -55.3, "upward_displacement_field_uC_per_cm2": -55.7, "strain_across_the_film_percent": -0.1}, "r²SCAN+rVV10_cation_planes_from_the_bottom": {"height_A": [0.0, 2.5, 5.02, 7.55, 10.07, 12.6, 15.14, 17.66], "cations'_offset_above_their_layer's_anions_A": [null, -0.29, -0.3, -0.29, -0.29, -0.29, -0.28, null], "that_offset_in_the_bulk_A": [-0.29, -0.29, -0.29, -0.29, -0.29, -0.29, -0.29, -0.29], "states_at_the_Fermi_level_per_eV_and_cation": [0.17, 0.0089, 0.00071, 4.5e-05, 1.9e-05, 0.00022, 0.0043, 0.059], "cations'_mean_Bader_charge_e": [2.27, 2.66, 2.67, 2.67, 2.67, 2.67, 2.67, 2.55]}, "r²SCAN+rVV10_interfaces": {"bottom": {"outermost_cations_to_the_electrode's_first_plane_A": 2.57, "that_plane's_buckling_A": 0.34, "outermost_non-metals'_heights_beyond_those_cations_A": {"O": [0.27, 0.39, 0.48, 0.79, 0.84, 1.1]}, "contacts_from_the_film_to_the_electrode": [{"pair": "O–Mo", "per_nm2": 11.4, "shortest_and_mean_A": [2.12, 2.18]}, {"pair": "Hf–Mo", "per_nm2": 13.9, "shortest_and_mean_A": [2.79, 3.27]}, {"pair": "Zr–Mo", "per_nm2": 13.9, "shortest_and_mean_A": [2.8, 3.19]}], "Bader_charge_of_the_electrode's_nearer_half_e_per_nm2": 0.26, "outermost_non-metals'_mean_Bader_charges_e": {"O": -1.26}, "search": "PET-MAD relaxed 192 structures, and DFT tried 4. In J/m² over the chosen one they had 0.17, 0.00, 0.04, 0.03 in r²SCAN+rVV10, roughly, and -0.03, 0.00, 0.01, 0.01 on PET-MAD."}, "top": {"outermost_cations_to_the_electrode's_first_plane_A": 2.94, "that_plane's_buckling_A": 0.4, "outermost_non-metals'_heights_beyond_those_cations_A": {"N": [1.48, 1.62, 1.63], "O": [1.22, 1.47, 1.49, 1.62, 1.72, 1.78]}, "contacts_from_the_film_to_the_electrode": [{"pair": "N–Mo", "per_nm2": 12.6, "shortest_and_mean_A": [2.05, 2.2]}, {"pair": "O–Mo", "per_nm2": 21.5, "shortest_and_mean_A": [2.07, 2.17]}, {"pair": "Hf–Mo", "per_nm2": 11.4, "shortest_and_mean_A": [3.0, 3.46]}, {"pair": "Zr–Mo", "per_nm2": 10.1, "shortest_and_mean_A": [3.06, 3.36]}], "Bader_charge_of_the_electrode's_nearer_half_e_per_nm2": 7.56, "outermost_non-metals'_mean_Bader_charges_e": {"N": -1.46, "O": -1.21}, "search": "PET-MAD relaxed 192 structures, and DFT tried 4. In J/m² over the chosen one they had 0.00, 0.07, 0.07, 0.30 in r²SCAN+rVV10, roughly, and 0.00, 0.09, 0.11, 0.29 on PET-MAD."}}, "r²SCAN+rVV10_structure": {"formula": "O96Hf24Zr24N3Mo55", "cell_A": [[5.245, 0.0, 0.0], [0.005, 15.105, 0.0], [-2.314, 1.361, 31.866]], "only_these_atoms_are_printed": "those from 0.7 Å inside the outermost cations' planes to 3.7 Å outside", "atoms_x_y_z_A": "Mo 2.81 0.59 -2.75; Mo 5.22 1.99 -2.72; Mo 0.91 11.60 -2.60; Mo 1.24 8.84 -2.60; Mo 3.82 10.23 -2.57; Mo 1.57 6.12 -2.56; Mo 3.95 7.46 -2.54; Mo 2.19 3.35 -2.54; Mo 0.51 14.28 -2.51; Mo 4.54 4.81 -2.44; Mo 3.23 12.88 -2.41; O 4.04 1.13 -1.10; O 3.80 8.84 -0.84; O 3.52 3.68 -0.79; O 1.16 9.02 -0.48; O 0.64 14.39 -0.39; O 3.24 13.24 -0.27; Zr 2.52 10.38 -0.09; Zr 2.54 5.30 -0.06; Hf 5.21 7.51 -0.05; Hf 5.16 12.57 0.00; Zr 2.52 0.02 0.05; Hf 5.01 2.50 0.15; O 4.43 3.59 16.99; Hf 0.11 10.25 17.57; Zr 2.93 12.70 17.58; Hf 0.12 0.15 17.64; Zr 2.90 7.56 17.68; Hf 0.20 5.14 17.69; Zr 2.67 2.62 17.77; O 4.11 11.51 18.87; O 1.55 0.77 19.12; N 4.04 5.99 19.13; O 1.31 7.32 19.15; O 3.65 8.77 19.28; N 4.34 14.40 19.28; N 1.28 3.95 19.29; O 1.91 12.93 19.38; O 0.88 10.11 19.43; Mo 3.37 0.75 20.44; Mo 2.32 5.94 20.47; Mo 0.40 2.07 20.49; Mo 4.80 7.37 20.52; Mo 0.83 14.39 20.54; Mo 3.78 12.92 20.59; Mo 5.00 4.69 20.62; Mo 1.96 8.72 20.63; Mo 4.22 10.25 20.64; Mo 2.73 3.40 20.73; Mo 1.37 11.56 20.84"}}, "run_times": ["r²SCAN+rVV10 relaxation of the film's bulk crystal in VASP (12 atoms): 974 s on 32 vCPUs (AMD EPYC).", "r²SCAN+rVV10, PBEsol, LDA, RPBE, TASK band edges of the film's bulk crystal in VASP (12 atoms): 110 s on 32 vCPUs (AMD EPYC).", "HSE06 band edges of the film's bulk crystal in VASP (12 atoms): 2,856 s on 32 vCPUs (AMD EPYC).", "r²SCAN+rVV10 Berry phases and PBEsol optical permittivity of the film's bulk crystal in VASP (12 atoms): 1,084 s on 32 vCPUs (AMD EPYC).", "r²SCAN+rVV10 relaxation of an electrode's bulk crystal in VASP (2 atoms): 164 s on 16 vCPUs (AMD EPYC).", "r²SCAN+rVV10 relaxation and single points of a molecule in VASP (2 atoms): 178 s on 16 vCPUs (AMD EPYC).", "search for an interface's structure with the learned potential PET-MAD, 4 runs (127 to 130 atoms): 541 to 1,125 s each on 32 vCPUs (AMD EPYC, Intel Xeon).", "first relaxation of a capacitor with the learned potential PET-MAD, 18 runs (163 to 202 atoms): 20 to 30 s each on 8 vCPUs (AMD EPYC, Intel Xeon).", "r²SCAN+rVV10 relaxation of a capacitor in VASP, with steps from PET-MAD, 18 runs (163 to 202 atoms): 1,521 to 6,231 s each on 32 vCPUs (AMD EPYC, Intel Xeon).", "r²SCAN+rVV10 single point of a capacitor in VASP, with Bader charges by critic2, 3 runs (199 to 202 atoms): 1,618 to 2,092 s each on 32 vCPUs (AMD EPYC, Intel Xeon).", "PBEsol, LDA, RPBE single points of a capacitor in VASP, 3 runs (199 to 202 atoms): 1,744 to 2,099 s each on 32 vCPUs (AMD EPYC).", "PBEsol single point of a capacitor in VASP, 3 runs (199 to 202 atoms): 1,311 to 2,386 s each on 32 vCPUs (AMD EPYC, Intel Xeon).", "r²SCAN+rVV10 single point of a capacitor with spin in VASP, 3 runs (199 to 202 atoms): 2,981 to 4,545 s each on 32 vCPUs (AMD EPYC).", "TASK single point of a capacitor in VASP, 3 runs (199 to 202 atoms): 1,120 to 3,344 s each on 32 vCPUs (AMD EPYC, Intel Xeon).", "r²SCAN+rVV10 band edges and Berry phase of a crystal that repeats the film's middle in VASP, 3 runs (12 atoms): 83 to 104 s each on 32 vCPUs (AMD EPYC)."]}